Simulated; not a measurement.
{"formula": "CdRuTeO6", "space_group": "P-31c", "property": "Bader charges", "method": {"name": "r²SCAN, with Bader's analysis of the density", "program": "our DFT code", "known_error": "In our tests on over 100 crystals, our DFT code's and VASP's mean charges of an element differed by 0.01 e in the median, and by about 0.3 e at most, in perchlorates, where our DFT code's match a calculation with all the electrons."}, "notes": ["Sites are numbered by element in the order of the structure's list, and are given only where an element's atoms differ by 0.05 e or more.", "A range is over the atoms of one site, which the magnetic order or its distortion makes unlike.", "A Bader charge is not an oxidation state: in a salt it's usually smaller, and in an alloy it also counts how the atoms share the space.", "Our own script averages the atoms' charges, and gives any maximum of the density on a bond between two like atoms of a non-metal or metalloid to those atoms.", "The values leave out spin–orbit coupling.", "The remaining notes are on the crystal's structure and ground state.", "The magnetic orders were compared without spin–orbit coupling, which is strong on Ru, and can change which is lowest.", "r²SCAN can choose the wrong magnetic order, or give one to a crystal that really has none."], "caution": "The crystal's structure or ground state is in some doubt; see the notes after the results.", "structure": {"cell": {"a": 5.208, "c": 9.578}, "sites": [["Cd", "2b", 0, 0, 0], ["Ru", "2c", "1/3", "2/3", 0.25], ["Te", "2d", "2/3", "1/3", 0.25], ["O", "12i", 0.0054, 0.3674, 0.6394]], "relaxed_in": "r²SCAN", "starting_structure": "a calculated one from the Alexandria database"}, "values": {"mean_charges_e": {"Cd": 1.45, "Ru": 1.91, "Te": 3.31, "O": -1.11}, "charges_of_unlike_sites_e": {"O": {"from": -1.14, "to": -1.09}}, "mean_basin_volumes_Å3": {"Cd": 14.6, "Ru": 10.8, "Te": 9.0, "O": 13.0}}, "ground_state": {"method": "r²SCAN", "program": "our DFT code", "energy_above_hull_meV_per_atom": 14, "magnetic_order": "antiferromagnetic"}, "notes_on_the_results": {"notes": ["The remaining notes are on the crystal's structure and ground state.", "A distortion to a lower symmetry strains the crystal by up to 1.1% and shifts atoms by up to 0.04 Å, which is averaged out in the structure that is given.", "Without a U, the gap in r²SCAN of a compound with moments on an open d shell can be several times too narrow."]}, "run_times": {"this_property": ["Our DFT code, r²SCAN single point with Bader charges (36 atoms, 112 k-points, spin-polarised): 1.9 min on 16 vCPUs (AMD EPYC)."]}}